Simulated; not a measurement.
{"property": "core-level binding energies and their shifts (XPS)", "surface": "bare GaN(10-10)", "species": "SiH3(NiPr2) ((diisopropylamino)silane), adsorbed whole. Its N is bonded to 1 Ga of the surface.", "structure_from": "r²SCAN+rVV10 in our DFT code relaxed it, after a search with a learned potential. It's the lowest structure found in which the adsorbate stays whole, but the search also met a lower product of a reaction. In that functional it lies at -1.38 eV from the clean slab and the free adsorbate.", "series": ["Core levels after adsorption of SiH3(NiPr2) on the bare nonpolar faces of hexagonal semiconductors, changing the compound"], "slab": "The slab was cut from the bulk crystal, with 4 bilayers and a bare, relaxed back. The lowest 2 are held. Here its cell has 48 Ga, 49 N, Si, 17 H and 6 C in all, on 0.99 nm², which makes 1.01 of the added species per nm².", "definition": "A binding energy is the energy that takes one electron out of that atom's core shell, with the other electrons relaxed and the nuclei held, as in the main line of an X-ray photoelectron spectrum (XPS). It counts from the clean face's vacuum level, with the substrate's own lines held where they are on the clean face, as spectra are aligned in practice. A measured spectrum counts from the sample's Fermi level, and so lies several eV lower, so it's the distances between the lines here, the substrate's included, that compare with one. A shift is this line less the other, so that a positive one is a higher binding energy. Its initial-state part is the change in the depth of the shell's Kohn–Sham level without a hole, and its final-state part is the rest, which is negative where the hole is better screened. Satellites, multiplets and vibrations are left out.", "method": "Plane-wave PAW DFT in VASP 6.6.1, in r²SCAN, HSE06 and PBEsol, all on that one structure, with a cutoff of 450 eV, real-space projectors, Gaussian smearing of 0.05 eV, the Γ point, and the Coulomb kernel cut off across the vacuum. The PAW files are Ga_d, N_GW, Si_GW, H and C. Each energy is the difference of two self-consistent total energies, with and without the hole (ΔSCF). The hole is spherical and has no spin, and the rest of the core is frozen. The runs have no spin. The electron leaves the slab. Our own classical correction turns the thin slab, with a hole in every cell, into a thick solid with one hole. It treats the hole as a charge in a layered dielectric (after Komsa and Pasquarello, Phys. Rev. Lett. 110, 095505, 2013), whose permittivity is the slab's own answer to a field in r²SCAN. With a hole the bands' fillings are held, with few or no empty bands, so VASP's warnings of too few bands and of their order are expected. The energy is minimised until a step gains under 3 meV, or for at most 16 steps (twice, if those still gain over 30), in PBEsol from the ground state's orbitals, and then in each other functional from the last one's. That aims at the state which grows out of the ground state, though where the hole pulls an empty level down, electrons can drift into it. Charges are Bader's, from critic2, and count the hole's own. They're only a rough guide to a shift, since a hole makes its atom's basin swell, and the border between two atoms of one element moves easily. So a species' gain of Bader electrons overstates what the hole draws from the slab, most of all where its atom is bonded to the surface. A bond here is a distance within about 0.4 Å of the sum of two covalent radii.", "scale": "The calculation gives only differences, so each functional is made to match one measured line of each element, which no shift depends on: Si 2p3/2 at 107.1 eV in SiH4 gas (our estimate from the 107.3 eV that Ozaki et al., 2016 give for Si 2p, which we take for the doublet's centre); N 1s at 405.52 eV in NH3 gas (as given by Jana and Herbert, 2023); C 1s at 290.84 eV in CH4 gas (as given by Wang and Chong, 2025); Ga 2p3/2 at 1116.4 eV from the Fermi level in gallium (as given by the X-Ray Data Booklet), with HSE06 made to match r²SCAN on GaMe3 gas instead. ", "known_errors": "Our lab check was on OH, water and small molecules on oxides, half of them on TiO₂. r²SCAN missed 14 measured shifts between two lines of one element in one sample by 0.30 eV on average, or 11% of their mean size (HSE06 by 0.31 eV and PBEsol by 0.29 eV), and by 1.1 at most, and had the right sign in 14 of the 14 of 0.2 eV or more. It missed 4 distances between lines of unlike elements by 0.34 eV on average, or 0.16% (HSE06 by 0.26 eV and PBEsol by 0.53 eV), and by 0.5 at most. That met our own marks. It had no case like this one, with such a species on this sort of substrate, so these values' errors may be larger. The scale of Ga is set in a metallic crystal, and carries over to other materials less well. On such scales r²SCAN's binding energies of gases were off from measurements by -0.1 to +0.1 eV for Sn, -1.2 to -0.3 eV for Ti, -1.1 to -0.3 eV for Cr, +0.3 to +0.4 eV for Fe and +0.2 to +0.9 eV for Co (at most 0.3%), and no other element was tested. A distance between such a line and another element's has that error too, and shifts between like compounds should be surer. On the molecules by which we chose the PAW files, r²SCAN's shifts differed on average from those of all-electron PySCF, whose whole core relaxes, by 0.18 eV for Si (7%; 6 molecules; 0.11 eV in the final-state part alone), 0.04 eV for N (1%; 8 molecules; 0.02 eV in the final-state part alone), 0.05 eV for C (1%; 10 molecules; 0.03 eV in the final-state part alone) and 0.04 eV for Ga (2%; 4 molecules; 0.29 eV in the final-state part alone). In tests on a few insulators and semiconductors, a line moved by 0.03 eV on average and 0.16 at most with the holes twice as far apart, at the same coverage (21 holes, in PBEsol); by 0.03 eV on average and 0.10 at most with a thicker slab (9 holes, in PBEsol); by 0.01 eV on average and 0.08 at most with a finer k-mesh (15 holes, in PBEsol); by 0.03 eV on average and 0.13 at most with a cutoff of 600 eV and exact projectors (9 holes, in r²SCAN). Between our thin slabs of one compound, the distance of the substrate's own lines from each other varies by up to about 0.4 eV (0.7 in SrTiO₃). No shift of a surface species from a free molecule was checked against measurements, and such a one also has the error of the face's vacuum level. The lines are for this coverage, and include the field of the species in the other cells. In three PBEsol tests outside metals, a quarter of the coverage moved a line by 0.14 to 0.37 eV, or 14 to 27% of the species' change to the vacuum level. A line also depends on its structure: bonds 0.02 Å shorter moved one molecule's Hf 4f by 0.22 eV.", "substrate": {"about": "Its own lines are of a hole on one atom near the clean slab's middle, which is only 5 Å under its outermost atoms, moved by their initial-state shifts to the mean of that element's atoms there.", "binding_energy_eV": {"Ga 2p3/2": {"r²SCAN": 1121.56, "HSE06": 1121.52, "PBEsol": 1121.49}, "N 1s": {"r²SCAN": 401.79, "HSE06": 401.79, "PBEsol": 402.08}}, "electronic_permittivity_in_the_slab's_middle_in_r²SCAN": 6.0, "change_of_the_vacuum_level_from_the_clean_face's_in_r²SCAN_eV": -1.33}, "lines": [{"line": "Si 2p3/2", "atom": "Si1", "which_is": "Si in SiH3(NiPr2), bonded to 3 H and N", "atoms_like_it_with_itself": 1, "bond_lengths_ang": {"H": [1.46, 1.48, 1.5], "N": [1.79]}, "height_over_the_clean_face's_outermost_heavy_atom_ang": 2.5, "binding_energy_eV": {"r²SCAN": 106.66, "HSE06": 106.71, "PBEsol": 106.53}, "shifts": [{"from": "free SiH3(NiPr2)'s Si bonded to 3 H and N", "eV": {"r²SCAN": 0.25, "HSE06": 0.27, "PBEsol": 0.15}, "initial-state_part_in_r²SCAN_eV": 1.86, "final-state_part_in_r²SCAN_eV": -1.61}], "in_r²SCAN": {"bader_charge_without_and_with_the_hole_e": [2.71, 1.91], "species'_gain_of_bader_electrons_with_the_hole": 0.22, "correction_for_the_hole's_images_already_included_eV": 3.64}}, {"line": "N 1s", "atom": "N2", "which_is": "N in SiH3(NiPr2), bonded to 2 C and Si, and to Ga of the surface", "atoms_like_it_with_itself": 1, "bond_lengths_ang": {"C": [1.52, 1.53], "Si": [1.79], "surface Ga": [2.29]}, "height_over_the_clean_face's_outermost_heavy_atom_ang": 2.2, "binding_energy_eV": {"r²SCAN": 404.56, "HSE06": 404.62, "PBEsol": 404.67}, "shifts": [{"from": "the substrate's own line", "eV": {"r²SCAN": 2.77, "HSE06": 2.84, "PBEsol": 2.59}, "initial-state_part_in_r²SCAN_eV": 2.01, "final-state_part_in_r²SCAN_eV": 0.76}, {"from": "free SiH3(NiPr2)'s N bonded to 2 C and Si", "eV": {"r²SCAN": 0.93, "HSE06": 0.96, "PBEsol": 0.86}, "initial-state_part_in_r²SCAN_eV": 2.7, "final-state_part_in_r²SCAN_eV": -1.77}], "in_r²SCAN": {"bader_charge_without_and_with_the_hole_e": [-1.46, -1.3], "species'_gain_of_bader_electrons_with_the_hole": 0.23, "correction_for_the_hole's_images_already_included_eV": 3.68}}, {"line": "C 1s", "atom": "C3", "which_is": "C in SiH3(NiPr2), bonded to H, N and 2 C", "atoms_like_it_with_itself": 2, "bond_lengths_ang": {"H": [1.09], "N": [1.52], "C": [1.52, 1.53]}, "height_over_the_clean_face's_outermost_heavy_atom_ang": 3.0, "binding_energy_eV": {"r²SCAN": 291.34, "HSE06": 291.37, "PBEsol": 291.33}, "shifts": [{"from": "free SiH3(NiPr2)'s C bonded to H, N and 2 C", "eV": {"r²SCAN": -0.02, "HSE06": -0.03, "PBEsol": -0.1}, "initial-state_part_in_r²SCAN_eV": 1.3, "final-state_part_in_r²SCAN_eV": -1.32}], "in_r²SCAN": {"bader_charge_without_and_with_the_hole_e": [0.34, -0.75], "species'_gain_of_bader_electrons_with_the_hole": 0.16, "range_of_the_like_atoms'_initial-state_shifts_from_this_one_eV": [0.0, 0.07], "correction_for_the_hole's_images_already_included_eV": 3.79}}, {"line": "C 1s", "atom": "C4", "which_is": "C in SiH3(NiPr2), bonded to 3 H and C", "atoms_like_it_with_itself": 1, "bond_lengths_ang": {"H": [1.09, 1.09, 1.09], "C": [1.52]}, "height_over_the_clean_face's_outermost_heavy_atom_ang": 2.9, "binding_energy_eV": {"r²SCAN": 290.04, "HSE06": 290.02, "PBEsol": 290.0}, "shifts": [{"from": "free SiH3(NiPr2)'s C bonded to 3 H and C", "eV": {"r²SCAN": -0.27, "HSE06": -0.29, "PBEsol": -0.34}, "initial-state_part_in_r²SCAN_eV": 1.01, "final-state_part_in_r²SCAN_eV": -1.28}], "in_r²SCAN": {"bader_charge_without_and_with_the_hole_e": [-0.04, -1.12], "species'_gain_of_bader_electrons_with_the_hole": 0.13, "correction_for_the_hole's_images_already_included_eV": 3.79}}, {"line": "C 1s", "atom": "C5", "which_is": "C in SiH3(NiPr2), bonded to 3 H and C", "atoms_like_it_with_itself": 3, "bond_lengths_ang": {"H": [1.09, 1.09, 1.09], "C": [1.53]}, "height_over_the_clean_face's_outermost_heavy_atom_ang": 3.7, "binding_energy_eV": {"r²SCAN": 290.54, "HSE06": 290.54, "PBEsol": 290.49}, "shifts": [{"from": "free SiH3(NiPr2)'s C bonded to 3 H and C", "eV": {"r²SCAN": 0.24, "HSE06": 0.23, "PBEsol": 0.15}, "initial-state_part_in_r²SCAN_eV": 1.42, "final-state_part_in_r²SCAN_eV": -1.18}], "in_r²SCAN": {"bader_charge_without_and_with_the_hole_e": [-0.03, -1.13], "species'_gain_of_bader_electrons_with_the_hole": 0.15, "range_of_the_like_atoms'_initial-state_shifts_from_this_one_eV": [-0.04, 0.09], "correction_for_the_hole's_images_already_included_eV": 3.9}}, {"line": "Ga 2p3/2", "atom": "Ga6", "which_is": "surface Ga bonded to 3 N, and to N of the species", "atoms_like_it_with_itself": 1, "bond_lengths_ang": {"N": [1.85, 1.94, 1.95], "species N": [2.29]}, "height_over_the_clean_face's_outermost_heavy_atom_ang": 0.0, "binding_energy_eV": {"r²SCAN": 1121.97, "HSE06": 1121.99, "PBEsol": 1121.84}, "shifts": [{"from": "the substrate's own line", "eV": {"r²SCAN": 0.41, "HSE06": 0.48, "PBEsol": 0.35}, "initial-state_part_in_r²SCAN_eV": 0.39, "final-state_part_in_r²SCAN_eV": 0.02}], "in_r²SCAN": {"bader_charge_without_and_with_the_hole_e": [1.57, 1.84], "correction_for_the_hole's_images_already_included_eV": 3.34}}], "agreement_of_the_functionals": {"shifts_whose_sign_they_agree_on": 6, "shifts_whose_sign_they_disagree_on": 0, "other_shifts_within_0.1_eV_of_zero_in_one_or_more": 1, "their_mean_span": "0.12 eV, or 17% of the shifts' mean size"}, "clean_face's_top_atoms'_binding_energies_in_r²SCAN_eV": ["N bonded to 3 Ga, 0.0 Å deep: 400.98", "Ga bonded to 3 N, 0.3 Å deep: 1122.21", "Ga bonded to 4 N, 0.8 Å deep: 1121.22", "N bonded to 4 Ga, 0.9 Å deep: 402.21"], "structure": {"about": "In Å, with z along the outward normal. The atoms with lines are numbered, and the rest of the species and the slab's nearest atoms follow.", "cell_ang": [[10.845, 0.0, 0.0], [-4.937, 9.095, 0.0], [0.0, 0.0, 25.0]], "atoms": ["Si1 0.00 0.00 0.00", "N2 -1.76 -0.01 -0.30", "C3 -2.50 1.11 0.42", "C4 -1.71 2.41 0.36", "C5 -1.83 -2.16 1.16", "Ga6 -2.08 0.38 -2.53", "H 0.30 0.25 1.43", "H 0.62 1.14 -0.75", "H 0.56 -1.27 -0.47", "C -3.85 -1.48 -0.15", "C -2.32 -1.42 -0.09", "C -2.84 0.81 1.88", "H -4.31 -1.56 0.83", "H -4.29 -0.59 -0.62", "H -4.13 -2.39 -0.71", "H -1.91 -1.98 -0.93", "H -2.17 -1.71 2.09", "H -0.74 -2.24 1.18", "H -2.22 -3.17 1.11", "H -3.42 1.27 -0.15", "H -1.94 0.61 2.47", "H -3.53 -0.02 2.00", "H -3.32 1.69 2.30", "H -1.35 2.66 -0.63", "H -2.36 3.22 0.68", "H -0.86 2.39 1.06", "N -2.97 2.00 -2.55", "N -0.35 0.44 -3.40", "N -3.09 -1.05 -3.40", "Ga 0.68 1.90 -2.77", "N 5.42 6.51 -2.57", "Ga -4.89 -1.11 -2.82", "N -0.18 3.50 -2.55", "Ga 3.72 6.32 -3.38", "N 2.62 5.02 -2.53", "N -5.75 0.47 -2.54", "N 8.21 8.04 -2.55", "Ga -1.87 3.26 -3.37", "Ga 6.51 7.84 -3.37", "Ga -4.64 1.76 -3.36", "Ga -3.41 -0.47 -5.29", "Ga -0.66 1.03 -5.29", "N -5.90 -2.59 -3.44", "N 2.47 1.96 -3.43", "Ga 0.93 4.79 -3.35"]}, "run_times": ["the ground state of a slab in VASP, in PBEsol and then r²SCAN and then HSE06, with its answer to a field (121 atoms): 2,087 s on 16 vCPUs (AMD EPYC).", "a core hole of a slab in VASP, in PBEsol and then r²SCAN and then HSE06, 6 runs (121 atoms): 1,027 to 1,282 s each on 16 vCPUs (AMD EPYC, Intel Xeon)."]}